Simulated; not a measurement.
{"formula": "Mg2In2Se5", "space_group": "P-3m1", "property": "point defect", "of": {"defect": "In on Se's site", "site": ["Se", "2d", "1/3", "2/3", 0.404]}, "method": {"name": "HSE06 supercell at one k-point, with the atoms held where r²SCAN+rVV10 left them after a search in PBEsol, and corrected for its size", "program": "VASP 6.6.1, with our DFT code for the band gap and the permittivities, and pydefect 0.10.1 for the correction"}, "notes": ["Charges from +1 to −3 were calculated, in a supercell of 63 atoms whose images lie 10.6 Å apart. There, at one mean-value k-point, away from Γ, VASP relaxed 18 defect structures with PBEsol, and then, with r²SCAN+rVV10, the best at each charge that the defect held. A relaxation stops, often at its first step in the second functional, once it is predicted to gain under 4 meV more in the first or 8 meV in the second, and that gain is counted. One that runs out of steps may have up to 50 meV left. The size correction (after Kumagai and Oba) uses a static permittivity of 9.0 to 13.5 by axis. Of two sites it is on the one that is lowest at a charge of −3, by 1.83 eV in PBEsol. Its other charges were started only there, and on another site its levels may differ.", "Only the nearest neighbours are listed, so longer bonds may be left out."], "caution": "Some of these results are doubtful; see the notes after them.", "structure": {"cell": {"a": 4.021, "c": 16.431}, "sites": [["Mg", "2d", "1/3", "2/3", 0.0957], ["In", "2d", "1/3", "2/3", 0.6714], ["Se", "1a", 0, 0, 0], ["Se", "2d", "1/3", "2/3", 0.404], ["Se", "2d", "1/3", "2/3", 0.8233]], "relaxed_in": "r²SCAN+rVV10", "starting_structure": "a calculated one, made by putting other elements into a structure from the Materials Project or the Crystallography Open Database and relaxing it with the learned potential PET-OMat"}, "values": {"host_band_gap_eV": 1.45, "stable_charges": [1, 0, -1], "further_charges_may_be_stable": true, "transition_levels": [{"charges": "+1/0", "above_valence_band_eV": 1.0, "below_conduction_band_eV": 0.45}, {"charges": "0/-1", "above_valence_band_eV": 1.04, "below_conduction_band_eV": 0.41}]}, "ground_state": {"method": "r²SCAN+rVV10", "program": "our DFT code", "energy_above_hull_meV_per_atom": 11, "magnetic_order": "none"}, "notes_on_the_results": {"notes": ["VASP then ran HSE06 on four of the defect's structures and on the perfect cell, with the atoms held. Those are the states that were stable in r²SCAN or might become so, and the hybrid hasn't tested any other charge. The valence-band top is the perfect cell's highest level, moved by r²SCAN's step from its k-point to the true top, and the gap of 1.4 eV is HSE06's by our DFT code.", "As the Fermi level rises through the gap, the defect's charge seems to go from +1 to 0, then −1. (+1/0) lies 1.00 eV above the valence-band top and 0.45 eV below the conduction-band bottom. (0/−1) lies 1.04 eV above the valence-band top and 0.41 eV below the conduction-band bottom.", "Counting from the valence-band top, the study from r²SCAN+rVV10's energies, in the same gap, has (+1/0) at 0.92 eV; (0/−1) at 1.00 eV.", "At a charge of −1, it has 3 In at 2.99 to 3.43 Å and 4 Se at 3.10 to 3.25 Å, where Se had 3 In at 2.63 Å, and lies 1.3 Å off the site. At a charge of 0, with one unpaired electron and 41% of the atoms' spin on one In and one Se, it has 4 Se at 2.97 to 3.07 Å and 2 In at 3.05 to 3.27 Å, where Se had 3 In at 2.63 Å (of which 1 In is now 4.02 Å away), and lies 1.8 Å off the site. At a charge of +1, it has 4 Se at 2.95 to 3.14 Å and 2 In at 3.22 to 3.49 Å, where Se had 3 In at 2.63 Å (of which 1 In is now 4.05 Å away), and lies 1.8 Å off the site.", "It didn't settle on every site, so a lower one may have been missed. Not every starting structure settled in the search for a distortion that traps an electron at a charge of +1, so a lower state at a charge of 0 may have been missed.", "The study in r²SCAN has these doubts, which the hybrid hasn't tested. A separate search, for the crystal's doping limits, found this defect lower, with a formation energy at the valence-band top of −1.36 eV at a charge of +3, −0.11 eV at +2 and 0.91 eV at +1, though perhaps on another site. So a stable charge or a level may be missing or wrong here.", "The charge 0 is stable by only 0.02 eV, which is within this method's error, so it may not be stable at all.", "The remaining notes are on the crystal's structure and ground state.", "At its size, the gap in r²SCAN+rVV10 is typically 20 to 40% too narrow, by our tests, and can be under half the real one."], "on_the_method": {"known_error": "This sort of defect wasn't checked systematically, but donors' levels deeper than 0.1 eV were 0.3 eV from measured ones on average, and anion vacancies' 0.5 eV."}}, "run_times": {"this_property": ["Our DFT code, r²SCAN single point, 2 runs (9 atoms): 5 s (72 k-points) and 7 s (225 k-points) on 4 vCPUs.", "Our DFT code, r²SCAN single point with band energies, 2 runs (9 atoms, 72 k-points): 6 s (bands at 4 k-points) and 10 s (bands at 59 k-points) on 4 vCPUs.", "Our DFT code, HSE06 single point (9 atoms, 98 k-points): 62 s on 16 vCPUs (Intel Xeon).", "Our DFT code, r²SCAN single point with band energies (9 atoms, 98 k-points, bands at 4 k-points): 7 s on 4 vCPUs (Intel Xeon 6975P-C).", "Our DFT code, r²SCAN DFPT Γ-point phonons, permittivity and Born charges with their ground state (9 atoms, 144 k-points, 288-point k-mesh for the density and further k-points of its own for the field's response): 3.3 min on 4 vCPUs (AMD EPYC 9R45).", "pydefect, finite-size charge corrections, 22 runs: 2 to 4 s each on 4 vCPUs, summing to 54 s.", "Its runs, timed or not, include those on the perfect crystal, and the semilocal search for the defect's structures."]}}